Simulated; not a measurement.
{"formula": "Hg4CdTeSe4", "space_group": "I-4m2", "property": "lattice thermal conductivity", "of": {"temperature_K": 600}, "method": {"name": "the phonons' Boltzmann equation with three-phonon, four-phonon and isotope scattering but none by electrons, and wave-like tunnelling between branches, on forces from r²SCAN+rVV10", "program": "The DFT code, phono3py 4.13 and FourPhonon 1.3, with our own scripts for the force constants", "known_error": "In our tests near 300 K, some in PBEsol, crystals that were too anharmonic for this method or had imaginary modes came out at 0.3 to 4 times the measured value."}, "notes": ["Hg and Cd are ordered here on sites with like surroundings, over which a real sample may mix them at random. The conductivity is the ordered model's. Scattering by disorder is left out, so the disordered alloy's may be several times lower, above all where it mixes unlike masses.", "An element's sites are numbered in the order in which the structure lists them.", "The supercells' electrons are smeared by 0.2 eV, which weakens any anomaly that comes from the Fermi surface.", "Wavevectors q are in the reciprocal axes of the conventional cell.", "The values leave out spin–orbit coupling."], "caution": "Some of these results are doubtful; see the notes after them.", "structure": {"cell": {"a": 4.404, "c": 30.912}, "sites": [["Hg", "4e", 0, 0, 0.1942], ["Hg", "4e", 0, 0, 0.4037], ["Cd", "2a", 0, 0, 0], ["Te", "2c", 0, 0.5, 0.25], ["Se", "4f", 0, 0.5, 0.0476], ["Se", "4f", 0, 0.5, 0.6452]], "relaxed_in": "r²SCAN+rVV10", "starting_structure": "a calculated one, made by putting other elements into a structure from the Materials Project or the Crystallography Open Database and relaxing it with the learned potential PET-OMat"}, "values": {"conductivity_W_per_m_K": null}, "ground_state": {"method": "r²SCAN+rVV10", "program": "dft", "energy_above_hull_meV_per_atom": 23, "magnetic_order": "none"}, "notes_on_the_results": {"notes": ["The conductivity isn't settled, since in displacements as large as thermal motion's at 600 K the cubic forces are 38.2% of the harmonic ones, and we trust force constants of the lattice at rest only up to 30%. The fitted force constants give no imaginary phonon.", "Its phonons' widths are on average 43.5% of their frequencies, counting none as over 100%, where we trust this perturbation theory only up to 8%. Without four-phonon scattering, whose calculated rates are unsure once they are so high, the mean width would be 12.4%. The solution itself came to 0.28 W/(m K), as a mean over directions. That and the figures below may be far off, and count as no values. In our tests, crystals that were too anharmonic mostly came out at 0.4 to 0.9 times their measured conductivities, but CuI at 4 times. The force constants were fitted to the forces in 128 randomly displaced supercells, without the long-range forces of Born charges, which need a gap.", "By direction, the solution came to 0.29 W/(m K) in the plane of a and b, and 0.26 along c.", "In r²SCAN+rVV10 the crystal has no gap, or one of under 0.1 eV. Heat that electrons carry, which is most of a good metal's, is left out, and so is their scattering of phonons. In our test, InAs, InSb and black phosphorus, whose calculated gaps are under 0.1 eV, came within 13% of their measured conductivities. Cu, TiC and θ-TaN came within 15% of the lattice's part in published calculations that have that scattering, but W was 4 times as high. Al was about 2 to 3.5 times as high as published even without it. TiN, HfN, TaC and NbC, which were checked for their high values, were 4 to 9 times as high as published lattice parts.", "The heat capacity is 1.37 MJ/(m³ K). In displacements as large as classical thermal motion's, the cubic forces are 38% of the harmonic ones. The strongest bonds set that figure, which says little of a loosely held atom. Over all the modes, most of which carry little heat, the phonons' widths are on average 43.5% of their frequencies, and would be 12.4% without four-phonon scattering. Four-phonon collisions make 61% of the scattering of those that carry the heat.", "Half of the heat is carried by phonons below 56 cm⁻¹, and nine tenths below 98, in a spectrum that reaches 189. Half is carried by free paths of over 0.85 nm, in modes that hold 3.3% of the heat capacity. Half is carried by phonons that are faster than 1.2 km/s, and half by those that live longer than 0.66 ps. These medians follow whichever modes still carry the heat, so more scattering can raise them.", "By frequency, 54% of the heat is carried below 60 cm⁻¹, and from there, in steps of 20 cm⁻¹, the shares are 26, 10, 4 and 1%, with 4% above 140. By branch, counted from the lowest at each wavevector, the first 6 carry 2, 3, 3, 1, 3 and 2%, and the other 24 together 86%.", "These are the 8 modes with the largest shares of the heat on this mesh of 1,014 wavevectors, each with its number of equivalent wavevectors, its frequency, speed and lifetime, and their joint share: branch 12 at q = (2/13, 1/13, 2/3), ×16, 56 cm⁻¹, 2.2 km/s, 0.88 ps, 1.6%; branch 11 at q = (2/13, 1/13, 2/3), ×16, 45 cm⁻¹, 2.4 km/s, 0.70 ps, 1.5%; branch 11 at q = (2/13, 1/13, 1/3), ×16, 41 cm⁻¹, 2.2 km/s, 0.72 ps, 1.4%; branch 12 at q = (2/13, 1/13, 1/3), ×16, 61 cm⁻¹, 2.0 km/s, 0.82 ps, 1.2%; branch 11 at q = (3/13, 1/13, 1/3), ×16, 53 cm⁻¹, 2.1 km/s, 0.71 ps, 1.2%; branch 11 at q = (2/13, 2/13, 1/3), ×8, 48 cm⁻¹, 2.3 km/s, 1.1 ps, 1.1%; branch 12 at q = (2/13, 0, 2/3), ×8, 54 cm⁻¹, 2.4 km/s, 0.95 ps, 1.0%; branch 11 at q = (3/13, 2/13, 1/3), ×16, 58 cm⁻¹, 2.0 km/s, 0.61 ps, 0.9%. The modes nearest Γ also stand for the longer waves that the mesh misses, so their shares, and those of the lowest frequencies, depend on the mesh. The four-phonon rates are sampled at random, so the lifetime and share of a mode that is scattered mostly that way can be far off.", "It would be 78% higher without four-phonon scattering, the same with one isotope of each element, and the same by relaxation times, which treat every collision as resisting the flow. Tunnelling between modes gives 76% of it, or 0.21 W/(m K), which is left out of the shares of the heat above. In grains of 100 nm, whose walls scatter every phonon, it is 0.28 W/(m K), or 100% as much. Of the heat in those grains, tunnelling aside, half is carried below 56 cm⁻¹ and nine tenths below 98, and the lowest three branches carry 9%. With the bulk crystal's tunnelling, the conductivity within such a grain is 0.29 W/(m K) along a, 0.29 along b and 0.26 along c. Tunnelling isn't calculated again for the mean values without four-phonon scattering, with one isotope of each element and in grains, but is held at 0.21 W/(m K).", "By the fitted force constants, the lowest optical mode at Γ is 7 cm⁻¹, moving the atoms mostly perpendicular to c, with 81% of its kinetic energy on Hg (77% on Hg1) and 10% on Te; and the lowest mode of the waves that double the cell, at the zone-boundary point q = (0, 0, 1), is 5 cm⁻¹, moving the atoms mostly perpendicular to c, with 78% of its kinetic energy on Hg (77% on Hg1) and 11% on Te. Under 40 cm⁻¹ the fit can be off by tens of cm⁻¹, and can hide a weak instability.", "At 600 K its phonons are strongly damped. Heat then also shifts their frequencies, which is left out, and can change the value by a third or more.", "Its harmonic spectrum, by frozen waves, leaves it unsettled whether any mode is imaginary. The lowest came out at 1i cm⁻¹ at the zone-boundary point q = (0, 0, 1).", "The remaining notes are on the crystal's structure and ground state.", "The ground state's bands, in r²SCAN+rVV10, touch or overlap only slightly, and that functional can close a real gap."]}, "run_times": {"this_property": ["Drawing of randomly displaced supercells: 1 s on 4 vCPUs (Intel Xeon).", "r²SCAN+rVV10 single point, 132 runs: from 21 s (30 atoms, 24 k-points) to 2.7 min (50 atoms, 48 k-points) on 16 vCPUs, summing to 1.8 h.", "phono3py and FourPhonon, phonon Boltzmann transport with three-phonon scattering and randomly sampled four-phonon processes, after a fit of force constants to given forces (10 atoms, 1,014 three-phonon q-points): 3.8 min on 16 vCPUs (AMD EPYC).", "Together these used 30 vCPU-hours."]}}